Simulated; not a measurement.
{"formula": "MnFeCo2", "space_group": "P4/mmm", "property": "magnetocrystalline anisotropy and orbital moments", "method": {"name": "r²SCAN with spin–orbit coupling, in the projected form, by second variation, summed by tetrahedra", "program": "dft", "known_error": "On 20 ferromagnetic metals in our tests, given their measured structures and orders, it had the measured easy direction for 16 and the anisotropy constant within a factor of two for 10, but another order can reverse its sign. r²SCAN has no unique form for spins that can tilt. On 60 random magnets with small cells, in the DFT code but with smearing, older PAW data and coarser k-meshes, the spin–orbit part in its multicollinear form, which we trust less, differed from the projected form's by a median of 21%, and had the other sign for 6. In the projected form, second variation came within 10% of self-consistent runs for 56 of the 58 of those that had both."}, "notes": ["These values belong to the calculated collinear order, which may well not be the real one, and another order would have others.", "The anisotropy is for 0 K, and includes the dipolar energy. We haven't tested the orbital moments against measurements.", "The remaining notes are on the crystal's structure and ground state.", "r²SCAN puts the magnetic metals Cr, Fe and Co too low in energy beside many of their compounds, so one that has been made can seem unstable, most of all where that element is among its competing phases.", "r²SCAN can give a metal moments that are too large, or that the real one lacks, and can choose the wrong order."], "structure": {"cell": {"a": 2.845, "c": 5.706}, "sites": [["Mn", "1a", 0, 0, 0], ["Fe", "1b", 0, 0, 0.5], ["Co", "2h", 0.5, 0.5, 0.2588]], "relaxed_in": "r²SCAN", "starting_structure": "a guess, made by putting other elements into another crystal's structure, and relaxing or resizing it with learned potentials"}, "values": {"anisotropy_constant_MJ_per_m3": -0.1, "anisotropy_energy_meV_per_magnetic_atom": -0.0074, "easy_plane_at_right_angles_to": "c", "direction_is_clear_of_the_k_point_error": true, "field_that_turns_it_out_of_the_plane_T": 0.11, "spin_magnetisation_T": 2.32, "orbital_moments_μB": {"spins along c": {"Mn": 0.012, "Fe": 0.048, "Co": 0.059}, "spins along a": {"Mn": 0.012, "Fe": 0.047, "Co": 0.058}}}, "ground_state": {"method": "r²SCAN", "program": "dft", "energy_above_hull_meV_per_atom": 19, "magnetic_order": "ferromagnetic"}, "notes_on_the_results": {"notes": ["Spin–orbit coupling is added to the collinear state by second variation. In r²SCAN the spin moments within atomic spheres are Mn 3.25, Fe 2.96, Co 1.72 μB. The magnetic atoms are taken to be those of Mn, Fe and Co.", "The spins lie in the plane at right angles to c. Along c they cost 0.0074 meV per magnetic atom more, so K = −0.103 MJ/m³, to within about 0.017 from the k-points and how they are summed.", "In meV per magnetic atom, the energy along a less that along c is made of −0.0048 from spin–orbit coupling in second variation with smearing, −0.0025 from removing the smearing and −0.0002 from the dipolar fields between the atoms (without a sample's shape). Half the change in each element's spin–orbit energy is Mn −0.0106, Fe +0.0096, Co −0.0034. That splits what two elements cause together equally between them, and would add up to the first part if second order were exact. The shares leave out what removing the smearing adds, so they are at best a rough guide to which element causes the anisotropy.", "Orbital moments are means over a site's atoms, projected on orthogonalised (Löwdin) atomic orbitals, in second variation, and positive where parallel to the atom's spin.", "As a magnet it has no easy axis, and so no magnetic hardness.", "The dipolar part is summed over the spin density of the run without spin–orbit coupling. It leaves out each atom's field on itself, taking an atom to be all the points that lie nearest to it.", "In its projected form, r²SCAN sees the spin density only along the direction that is being tested, so a tilt of the spins away from that direction has no exchange field.", "The finest k-mesh has 9,464 points. The directions' energies are summed on it by tetrahedra, which have no smearing but converge more slowly with the k-mesh. The density, the spin and orbital moments and the elements' shares have a Gaussian smearing of 0.1 eV. The PAW data and the cutoff, of 561 eV, are the defaults of the DFT code."]}, "run_times": {"this_property": ["r²SCAN single point (4 atoms, 1,183 k-points, spin-polarised): 14 s on 4 vCPUs (Intel Xeon).", "NumPy and SciPy, dipolar sum over the spin density: 2 s on 4 vCPUs (Intel Xeon).", "r²SCAN single point with force-theorem magnetic anisotropy, continued from the converged state (4 atoms, 1,183 k-points, 9,464-point k-mesh for the non-self-consistent bands, spin-polarised): 1.9 min on 4 vCPUs (Intel Xeon).", "Together these used 8.7 vCPU-minutes."]}}